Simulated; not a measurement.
{"formula": "B6P", "space_group": "R-3m", "property": "point defect", "of": {"defect": "Ge on P's site"}, "method": {"name": "DD-RSH-CAM supercell at one k-point, with the atoms held where r²SCAN left them after a search in PBEsol, and corrected for its size", "program": "VASP 6.6.1, with our DFT code for the band gap and the permittivities, our DFT code for the step to the valence-band top, and pydefect 0.10.1 for the correction", "known_error": "Four deep acceptors' levels were 0.4 to 1.2 eV deeper than measured. Any check of this hybrid's levels against measurement, here or in the notes, used r²SCAN's step from the supercell's highest filled level to the valence-band top. None was repeated with the hybrid's own step, which is used here. That step is calculated in our DFT code, and is taken to be the same in VASP."}, "notes": ["Charges from +1 to −1 were calculated, in a supercell of 112 atoms whose images lie 10.5 Å apart. There, at one mean-value k-point, away from Γ, VASP relaxed eight defect structures with PBEsol, and then, with r²SCAN, the best at each charge that the defect held. A relaxation stops, often at its first step in the second functional, once it is predicted to gain under 4 meV more in the first or 8 meV in the second, and that gain is counted. One that runs out of steps may have up to 50 meV left. The size correction (after Kumagai and Oba) uses a static permittivity of 7.5 to 7.7 by axis.", "Only the nearest neighbours are listed, so longer bonds may be left out.", "The remaining notes are on the crystal's structure and ground state.", "The gap in r²SCAN is typically 20 to 30% too narrow, by our tests."], "structure": {"cell": {"a": 5.98, "c": 11.829}, "sites": [["B", "18h", 0.1046, 0.8954, 0.3826], ["B", "18h", 0.1555, 0.8445, 0.5284], ["P", "6c", 0, 0, 0.0949]], "relaxed_in": "r²SCAN", "starting_structure": "a calculated one from the Materials Project"}, "values": {"host_band_gap_eV": 3.36, "stable_charges": [0, -1], "transition_levels": [{"charges": "0/-1", "above_valence_band_eV": 0.74, "below_conduction_band_eV": 2.62}]}, "ground_state": {"method": "r²SCAN", "program": "our DFT code", "energy_above_hull_meV_per_atom": 0, "magnetic_order": "none"}, "notes_on_the_results": {"notes": ["VASP then ran DD-RSH-CAM on two of the defect's structures and on the perfect cell, with the atoms held. Those are the states that were stable in r²SCAN or might become so, and the hybrid hasn't tested any other charge. The valence-band top is the perfect cell's highest level, moved by DD-RSH-CAM's own step from its k-point to the true top, and the gap of 3.4 eV is DD-RSH-CAM's by our DFT code. The step from the perfect cell's highest filled level to the valence-band top is 0.48 eV, by two DD-RSH-CAM runs in our DFT code on r²SCAN's structures: the perfect supercell at its one k-point, and the crystal's own cell on a k-mesh. Having only one k-point shifts that level, usually downwards through the exact exchange, and counting the step from it cancels that error. DD-RSH-CAM's share of exact exchange falls from 100% at short range to 14% at long range, which is the inverse of the crystal's electronic permittivity, and is half way between at 0.3 Å.", "As the Fermi level rises through the gap, the defect's charge goes from 0 to −1. (0/−1) lies 0.74 eV above the valence-band top and 2.62 eV below the conduction-band bottom. No positive state was found to be stable in the gap.", "Counting from the valence-band top, the study from r²SCAN's energies, in HSE06's gap of 3.2 eV, has (0/−1) at 0.87 eV. That puts (0/−1) 2.34 eV below HSE06's conduction-band bottom.", "At a charge of −1, it has 3 B at 1.96 Å and 1 P at 2.31 Å, where P had 3 B at 1.91 Å and 1 P at 2.24 Å. At a charge of 0, with one unpaired electron and 59% of the atoms' spin on one Ge and two B, it has 3 B at 1.95 to 2.03 Å and 1 P at 2.29 Å, where P had 3 B at 1.91 Å and 1 P at 2.24 Å."]}, "run_times": {"this_property": ["Our DFT code, r²SCAN DFPT permittivity and Born charges with their ground state (14 atoms, 5×5×5 k-mesh, further k-points of its own for the field's response): 12 s on 16 vCPUs (Intel Xeon).", "Our DFT code, RPA@r²SCAN dielectric matrix at one q-point with its ground state (14 atoms, 4 k-points, 1,096 empty bands, 150 eV screening cutoff): 6 s on 16 vCPUs (AMD EPYC).", "Our DFT code, DD-RSH-CAM single point (14 atoms, 80 k-points): 18 s on 16 vCPUs (Intel Xeon).", "Our DFT code, DD-RSH-CAM's screened stand-in single point with band energies (14 atoms, 80 k-points, bands at 4 k-points): 16 s on 16 vCPUs (AMD EPYC).", "Our DFT code, r²SCAN single point (14 atoms, 80 k-points): 5 s on 4 vCPUs (Intel Xeon 6975P-C).", "Our DFT code, HSE06 single point with band energies (14 atoms, 80 k-points, bands at 4 k-points): 27 s on 16 vCPUs (AMD EPYC).", "Our DFT code, r²SCAN single point with band energies (14 atoms, 175 k-points, bands at 4 k-points): 13 s on 4 vCPUs (AMD EPYC 7571).", "Our DFT code, r²SCAN DFPT Γ-point phonons, permittivity and Born charges with their ground state (14 atoms, 5×5×5 k-mesh, further k-points of its own for the field's response): 17 s on 16 vCPUs (AMD EPYC).", "pydefect, finite-size charge corrections, 9 runs: 2 to 3 s each on 4 vCPUs (AMD EPYC), summing to 21 s.", "Our DFT code, DD-RSH-CAM single point of the perfect supercell for the step to the valence-band top (112 atoms, 1 k-point): 8 s on 16 vCPUs (Intel Xeon).", "Our DFT code, DD-RSH-CAM single point with band edges for the step to the valence-band top (14 atoms, 216 k-points): 7 s on 16 vCPUs (Intel Xeon).", "Its runs, timed or not, include those on the perfect crystal, and the semilocal search for the defect's structures."]}}